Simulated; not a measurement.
{"formula": "Sr3Zn2In4", "space_group": "C2/m", "property": "orbital make-up of the electronic states", "method": {"name": "r²SCAN, with Löwdin's projections of the states", "program": "our DFT code", "known_error": "In our tests on 61 crystals, our DFT code and VASP agreed within 0.05 eV on a centre and 1 point on a share nine times in ten, but another choice of orbitals often changes a share by 10 to 60% of itself, and typically moves a centre by 0.1 eV, or by 0.3 for an early metal's d and 0.7 for a metal's p."}, "notes": ["Our DFT code projects the states on free atoms' orbitals, made orthogonal by Löwdin's method, and our own script averages over energy, so counts and shares are approximate.", "A shell's centre is the mean energy of the middle 80% of its filled states, over all its element's atoms, and its marks are the means around their 10% and 90% points. Its count includes its share of the bonds, so a formally empty shell has one too.", "In our tests against measurement (in arXiv:1505.05245 and arXiv:2007.11150), r²SCAN put the d states of Zn and Cd 1.6 to 3.2 eV too high.", "Energies are from the Fermi level, and states are counted down to −17 eV. A shell may have gaps between its marks, so its centre is a mean and needn't be a level. Weight in a distant band can pull a mark far out, and the centre too.", "Densities of states are of both spins, and are converged to about 5%, except beside narrow peaks and in dips. Those at the Fermi level are averaged over about 0.1 eV, so beside a steep edge they take in its tail.", "The rest of the states lies in shells that aren't named, such as most elements' outer s, or in no orbital, as between the atoms. Most metals' empty p shells aren't projected on, so their neighbours' counts and shares take in part of that weight.", "The empty d shell of Sr is projected on for the shares, and not for the counts.", "The d shell of Sr is wide enough to take in part of the neighbours' states, so its weight at the Fermi level can be too high.", "These states are calculated without spin–orbit coupling, which would split In 5p."], "caution": "The crystal's structure or ground state is in some doubt; see the notes after the results.", "values": {"filled_shells": {"Zn 3d": {"electrons_per_atom": 10.0, "centre_eV": -7.24, "lower_mark_eV": -7.4, "upper_mark_eV": -7.1}, "In 5s": {"electrons_per_atom": 1.5, "centre_eV": -5.44, "lower_mark_eV": -7.5, "upper_mark_eV": -2.2}, "In 5p": {"electrons_per_atom": 2.9, "centre_eV": -1.74, "lower_mark_eV": -5.1, "upper_mark_eV": -0.3}}, "states_at_the_fermi_level_per_eV_per_atom": 0.4, "mean_states_per_eV_per_atom_in_ranges_from_the_fermi_level": {"−1.5 to 0 eV": 0.59, "−0.3 to 0 eV": 0.5, "0 to 0.3 eV": 0.32, "0 to 1.5 eV": 0.39}, "shares_at_the_fermi_level_percent": {"In 5p": 53, "Sr 4d": 36, "In 5s": 2, "the rest": 8}, "states_at_the_fermi_level_per_eV_per_atom_of_its_element": {"Sr 4d": 0.43, "Zn 3d": 0.008, "In 5s": 0.021, "In 5p": 0.48}}, "structure": {"cell": {"a": 11.775, "b": 4.848, "c": 9.413, "beta": 106.59}, "sites": [["Sr", "2a", 0, 0, 0], ["Sr", "4i", 0.362, 0, 0.318], ["Zn", "4i", 0.3389, 0, 0.6728], ["In", "4i", 0.095, 0, 0.4149], ["In", "4i", 0.276, 0, 0.9293]], "relaxed_in": "r²SCAN", "starting_structure": "a calculated one from the Alexandria database"}, "ground_state": {"method": "r²SCAN", "program": "our DFT code", "energy_above_hull_meV_per_atom": 27, "magnetic_order": "none"}, "notes_on_the_results": {"notes": ["Within 1.5 eV of the Fermi level the density of states, per eV and atom and averaged over about 0.1 eV, is highest (0.76) at −0.85 eV. It stays above half of that from −1.83 to +0.03 eV, which reaches beyond those 1.5 eV. Within 1.5 eV of the Fermi level it is lowest (0.31) at +0.20 eV.", "The remaining notes are on the crystal's structure and ground state.", "Started from a learned potential's guess instead, DFT relaxes the crystal into another form, with space group C2/m and 28.00 Å³ per atom, which is 15 meV per atom lower.", "Another structure of this formula, one from Alexandria in space group C2/m too but with its atoms arranged differently, lies 15 meV per atom below the crystal."]}, "run_times": {"this_property": ["Our DFT code, r²SCAN single point with density of states, 2 runs (9 atoms, 256 k-points, 1,800-point k-mesh for the density of states): 49 to 53 s each on 16 vCPUs (AMD EPYC).", "Of these, the runs added for the analysis of the shells (methods run: r²SCAN) used 13 vCPU-minutes.", "Of these, the runs added for the analysis of the Fermi level (methods run: r²SCAN) used 14 vCPU-minutes.", "A calculation may also rest on runs that weren't added for it."]}}